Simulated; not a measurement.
{"formula": "Ca3AsP", "space_group": "P2_1/c", "property": "Seebeck coefficient against doping and temperature", "of": {"carriers": "holes"}, "method": {"name": "Boltzmann equation at a constant relaxation time, on HSE06's bands with spin–orbit coupling, as our own script fitted them to its levels and r²SCAN's", "program": "The DFT code and BoltzTraP2 26.3.1", "known_error": "In our only tests with gaps over 1 eV in r²SCAN, on three oxides and TiCoSb, whose gaps reach 2.2 eV, it fell short of all 14 measured coefficients, typically by a third. Our checks add no k-points between the lines that a note describes, so a value can occasionally be off by several times what they show, above all where many bands cross near an edge, as in a supercell."}, "notes": ["Each mass is that of one parabolic band with as many holes and the same conductivity or Seebeck coefficient.", "The values without an axis are for grains of all orientations side by side. In so low a symmetry the axes are the conductivity's principal ones, which are found anew at each doping and temperature.", "While one sign of carrier conducts, the coefficient depends on how the relaxation time changes with energy, and not on its length. The second set of values has scattering in proportion to the density of states, which in doped crystals missed measurements by more, nearly always falling short, and sometimes had the wrong sign.", "Doping only moves the Fermi level in the static crystal's bands, which is crude at 10²¹ per cm³. Phonon drag and polarons are left out, and whether the crystal can be so doped or so heated isn't calculated.", "The remaining notes are on the crystal's structure and ground state.", "The gap in r²SCAN+rVV10 is typically 20 to 30% too narrow, by our tests."], "caution": "Some of these results are doubtful; see the notes after them.", "structure": {"cell": {"a": 8.356, "b": 7.879, "c": 8.093, "beta": 98.26}, "sites": [["Ca", "4e", 0.0609, 0.0098, 0.222], ["Ca", "4e", 0.2769, 0.1103, 0.5876], ["Ca", "4e", 0.3758, 0.6962, 0.4969], ["As", "4e", 0.4169, 0.0746, 0.262], ["P", "4e", 0.056, 0.7187, 0.0111]], "relaxed_in": "r²SCAN+rVV10", "starting_structure": "a calculated one from the Alexandria database"}, "values": {"net_doping_per_cm3": [1e+18, 1e+19, 1e+20, 1e+21], "seebeck_coefficient_microvolt_per_K": {"300 K": [528, 331, 151, 61], "600 K": [635, 438, 248, 116], "900 K": [707, 509, 316, 150]}, "seebeck_coefficient_with_scattering_by_density_of_states_microvolt_per_K": {"300 K": [480, 284, 104, -13], "600 K": [565, 367, 175, 34], "900 K": [622, 427, 233, 75]}, "seebeck_coefficient_by_axis_microvolt_per_K": {"best conducting": {"300 K": [524, 327, 147, 28], "600 K": [616, 418, 226, 73], "900 K": [674, 476, 281, 111]}, "second": {"300 K": [519, 322, 137, 159], "600 K": [760, 562, 372, 199], "900 K": [810, 612, 414, 209]}, "third": {"300 K": [589, 392, 207, 7], "600 K": [600, 401, 206, 43], "900 K": [650, 453, 258, 88]}}, "conductivity_over_relaxation_time_1e18_per_ohm_m_s": {"300 K": [0.035, 0.34, 3.2, 19], "600 K": [0.027, 0.27, 2.5, 19], "900 K": [0.022, 0.21, 2.1, 17]}, "conductivity_over_relaxation_time_by_axis_1e18_per_ohm_m_s": {"best conducting": {"300 K": [0.082, 0.81, 7.3, 37], "600 K": [0.059, 0.58, 5.4, 32], "900 K": [0.042, 0.41, 3.9, 27]}, "second": {"300 K": [0.015, 0.15, 1.3, 15], "600 K": [0.012, 0.12, 1.3, 20], "900 K": [0.017, 0.17, 1.7, 21]}, "third": {"300 K": [0.0072, 0.073, 0.83, 4.6], "600 K": [0.0098, 0.097, 0.88, 4.0], "900 K": [0.0063, 0.062, 0.58, 3.3]}}, "undoped_seebeck_coefficient_microvolt_per_K": {"900 K": 32}, "undoped_seebeck_coefficient_with_scattering_by_density_of_states_microvolt_per_K": {"900 K": -662}, "undoped_seebeck_coefficient_by_axis_microvolt_per_K": {"best conducting": {"900 K": 654}, "second": {"900 K": -161}, "third": {"900 K": -642}}, "undoped_conductivity_over_relaxation_time_1e18_per_ohm_m_s": {"900 K": 0.00059}, "undoped_conductivity_over_relaxation_time_by_axis_1e18_per_ohm_m_s": {"best conducting": {"900 K": 0.0007}, "second": {"900 K": 0.00059}, "third": {"900 K": 0.00047}}, "undoped_carriers_of_each_sign_per_cm3": {"900 K": 1.4e+16}, "fermi_level_below_the_valence_band_top_eV": {"300 K": [-0.1, -0.04, 0.04, 0.19], "600 K": [-0.26, -0.14, -0.01, 0.17], "900 K": [-0.45, -0.27, -0.09, 0.14]}, "conductivity_mass_in_electron_masses": {"300 K": [0.81, 0.82, 0.89, 1.5], "600 K": [1.0, 1.1, 1.1, 1.5], "900 K": [1.3, 1.3, 1.4, 1.6]}, "seebeck_mass_in_electron_masses": {"300 K": [1.3, 1.3, 1.3, 2.1], "600 K": [1.5, 1.5, 1.6, 2.2], "900 K": [1.7, 1.8, 1.8, 2.0]}, "highest_power_factor_over_relaxation_time_1e10_W_per_m_K2_s": {"300 K": 7.2, "600 K": 25, "900 K": 39}, "doping_at_that_power_factor_per_cm3": {"300 K": 1e+20, "600 K": 1e+21, "900 K": 1e+21}, "seebeck_coefficient_at_that_power_factor_microvolt_per_K": {"300 K": 143, "600 K": 116, "900 K": 150}, "gap_of_these_bands_eV": 1.48}, "ground_state": {"method": "r²SCAN+rVV10", "program": "dft", "energy_above_hull_meV_per_atom": 36, "magnetic_order": "none"}, "notes_on_the_results": {"notes": ["The bands are r²SCAN's, corrected by a fit to HSE06's own levels at 47 k-points. Near the edges the fit misses a point that is left out of it by about 10 meV, on average.", "The bands have a gap of 1.48 eV, against a gap of 1.28 eV in r²SCAN with spin–orbit coupling.", "Within 0.3 eV of their top, the valence bands have maxima at Γ (one valley), at the zone-boundary point k = (0.5, 0, 0) (one valley, 0.21 eV lower) and at the zone-boundary point k = (0.5, 0.5, 0) (one valley, 0.23 eV lower). Here k is in the reciprocal axes of the conventional cell. Valleys with a barrier of under 15 meV between them count as one. Where two bands cross, the interpolation can make the crossing look like a valley.", "The sums count the calculated bands' states within 1.2 eV of the band edges, with BoltzTraP2's limit on the Fermi function's argument (fd._FD_XMAX) set to 60. For the second set, our script finds the mean squared velocity at each energy in bins of 0.005 meV, on up to eight randomly shifted k-meshes.", "BoltzTraP2 interpolated the bands from 928 k-points that symmetry leaves distinct, and misses further points near the edges by about 1 meV. The crystal's lattice planes lie up to 8.3 Å apart, so each k-point near a band edge was put on a line of 12 across the zone, at right angles to those planes. As a check, the sums were repeated with lines of half as many, and with a Fourier series that is smoother from one line to the next, each time with other random shifts. That changes the given tables of Seebeck coefficients and conductivities by 5% or less, with a coefficient's size taken as at least 86 μV/K and at most 500.", "The undoped values hang on the gap, and the coefficient above all on the assumption that electrons and holes have the same relaxation time. At 900 K the two sets disagree even in its sign, so the bands alone don't settle it. At 900 K they hold only for a perfect crystal, since a real one's defects can outnumber so few carriers. At 300 and 600 K so few carriers cross the gap that they aren't given.", "The highest power factor is sought among the dopings of 10¹⁷ to 10²¹ per cm³ that give the coefficient the carriers' own sign, and leave the Fermi level within 0.5 eV of the gap. At 600 and 900 K it is still rising at one of those limits."]}, "run_times": {"this_property": ["r²SCAN single point (20 atoms, 3×3×3 k-mesh): 14 s on 4 vCPUs (AMD EPYC).", "r²SCAN single point (20 atoms, 90 k-points): 16 s on 16 vCPUs (AMD EPYC).", "r²SCAN single point with band energies, 2 runs (20 atoms, 3×3×3 k-mesh): 10 s (bands at 15 k-points) and 18 s (bands at 53 k-points) on 16 vCPUs (AMD EPYC).", "r²SCAN+SOC single point with band energies, 8 runs (20 atoms, 3×3×3 k-mesh): from 29 s (bands at 4 k-points) to 2.4 min (bands at 62 k-points) on 16 vCPUs, summing to 9.0 min.", "Gaussian-process model of a hybrid's correction to the bands, 4 runs: 1 to 2 s each on 4 vCPUs (AMD EPYC), summing to 6 s.", "HSE06+SOC single point with band energies, 6 runs (20 atoms, 8 k-points, light settings): from 2.2 min to 4.1 min (both of those: bands at 6 k-points) on 32 vCPUs (Intel Xeon), summing to 17 min.", "r²SCAN+SOC single point with band energies, 10 runs (20 atoms, 3×3×3 k-mesh): from 82 s (bands at 70 k-points) to 5.2 min (bands at 69 k-points) on 16 vCPUs (Intel Xeon), summing to 31 min.", "BoltzTraP2, band interpolation and Boltzmann transport, 3 runs (20 atoms, 15 bands): from 15 s to 41 s (both of those: 928 irreducible k-points) on 4 vCPUs (AMD EPYC), summing to 84 s.", "BoltzTraP2, band interpolation and search for valleys (20 atoms, 15 bands, 236 irreducible k-points): 8 s on 4 vCPUs (AMD EPYC).", "Together these used 20 vCPU-hours."]}}